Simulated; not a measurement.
{"formula": "BaTiS3", "space_group": "P2_1/m", "property": "orbital make-up of the electronic states", "method": {"name": "r²SCAN+rVV10, with Löwdin's projections of the states", "program": "our DFT code", "known_error": "In our tests on 61 crystals, our DFT code and VASP agreed within 0.05 eV on a centre and 1 point on a share nine times in ten, but another choice of orbitals often changes a share by 10 to 60% of itself, and typically moves a centre by 0.1 eV, or by 0.3 for an early metal's d and 0.7 for a metal's p."}, "notes": ["Our DFT code projects the states on free atoms' orbitals, made orthogonal by Löwdin's method, and our own script averages over energy, so counts and shares are approximate.", "A shell's centre is the mean energy of the middle 80% of its filled states, over all its element's atoms, and its marks are the means around their 10% and 90% points. Its count includes its share of the bonds, so a formally empty shell has one too.", "Energies are from the valence-band top, and states are counted down to −17 eV. A shell may have gaps between its marks, so its centre is a mean and needn't be a level. Weight in a distant band can pull a mark far out, and the centre too.", "The shares of the highest filled and the lowest empty state are means over any states that are degenerate with them. Those within 0.3 eV can differ, since a flatter band nearby can outweigh that state.", "The rest of the states lies in shells that aren't named, such as most elements' outer s, or in no orbital, as between the atoms. Most metals' empty p shells aren't projected on, so their neighbours' counts and shares take in part of that weight.", "The empty d shell of Ba is projected on for the shares, and not for the counts.", "The d shell of Ba is wide enough to take in part of the neighbours' states, so its weight in the filled states can be too high.", "These states are calculated without spin–orbit coupling, which would split Ba 5p.", "The remaining notes are on the crystal's structure and ground state.", "The gap in r²SCAN+rVV10 is typically 20 to 30% too narrow, by our tests."], "caution": "The crystal's structure or ground state is in some doubt; see the notes after the results.", "values": {"filled_shells": {"Ba 5p": {"electrons_per_atom": 6.0, "centre_eV": -12.54, "lower_mark_eV": -13.2, "upper_mark_eV": -11.5}, "Ti 3d": {"electrons_per_atom": 2.7, "centre_eV": null, "lower_mark_eV": null, "upper_mark_eV": -1.2}, "S 3p": {"electrons_per_atom": 4.9, "centre_eV": -2.24, "lower_mark_eV": -3.8, "upper_mark_eV": -0.8}}, "shares_within_0.3_eV_of_the_valence_band_top_percent": {"S 3p": 92, "Ti 3d": 4, "Ba 5d": 2, "the rest": 2}, "shares_within_0.3_eV_of_the_conduction_band_bottom_percent": {"Ti 3d": 79, "S 3p": 11, "Ba 5d": 4, "the rest": 7}, "shares_of_the_highest_filled_state_percent": {"S 3p": 96, "Ti 3d": 2, "Ba 5d": 1, "the rest": 2}, "shares_of_the_lowest_empty_state_percent": {"Ti 3d": 83, "S 3p": 7, "Ba 5d": 3, "the rest": 7}}, "structure": {"cell": {"a": 6.195, "b": 6.494, "c": 6.13, "beta": 100.67}, "sites": [["Ba", "2e", 0.1512, 0.25, 0.3205], ["Ti", "2e", 0.5795, 0.25, 0.9421], ["S", "2e", 0.8876, 0.25, 0.8094], ["S", "4f", 0.3661, 0.5117, 0.7479]], "relaxed_in": "r²SCAN+rVV10", "starting_structure": "a calculated one from the Alexandria database"}, "ground_state": {"method": "r²SCAN+rVV10", "program": "our DFT code", "energy_above_hull_meV_per_atom": 37, "magnetic_order": "none"}, "notes_on_the_results": {"notes": ["Part of Ti 3d lies far down, among the s bands, which pull its lower mark down to −7.2 eV, and can pull its centre too, which comes out at −2.55 eV, so neither is given as a value.", "The highest energy at which Ba 5p holds most of the states is −12.18 eV, with no empty range between that and the next filled states.", "The remaining notes are on the crystal's structure and ground state.", "The crystal lies 37 meV per atom above another structure of this formula, one from Alexandria in space group Cc.", "Another structure of this formula, one from the Materials Project in space group P6_3/mmc, lies 26 meV per atom below the crystal."]}, "run_times": {"this_property": ["Our DFT code, r²SCAN+rVV10 single point with density of states, 2 runs (10 atoms, 4×4×4 k-mesh, 9×9×9 k-mesh for the density of states): 19 s each on 16 vCPUs (AMD EPYC).", "Of these, the runs added for the analysis of the shells (methods run: r²SCAN+rVV10) used 5.1 vCPU-minutes.", "Of these, the runs added for the analysis of the band edges (methods run: r²SCAN+rVV10) used 5.1 vCPU-minutes.", "A calculation may also rest on runs that weren't added for it."]}}